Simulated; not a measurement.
{"formula": "Fe3Ga", "space_group": "Fm-3m", "property": "relaxed structure and ground state", "method": {"name": "HSEsol", "program": "dft", "in_general": "The crystal is relaxed with density functional theory in a plane-wave PAW code, using HSEsol, a hybrid of PBEsol with a quarter of exact exchange at short range, with spin. DFT starts from a learned potential's guess (PET-MAD or PET-OMat) where that lies near the starting structure, and from the starting structure too where the guess goes far. A few collinear magnetic orders are tried wherever a moment survives, and the relaxation keeps the starting symmetry unless such an order lowers it. All this is at 0 K, for perfectly ordered crystals, without zero-point energy, spin–orbit coupling, a Hubbard U or long-range dispersion forces. Here r²SCAN relaxes each crystal first and searches its magnetic orders. HSEsol then relaxes it again on a coarser k-mesh, and its energy is corrected to the usual mesh by the change that r²SCAN shows between the two. In HSE06, where we tested it, that leaves an error of about 2 meV per atom in an insulator, and up to 20 in a metal. Where both functionals give a crystal no moments and a gap of over 0.15 eV, and r²SCAN shows that the coarser mesh displaces its structure, that is corrected in the same way.", "caveats": ["In a magnetic alloy or element, HSEsol has several states of the d orbitals, and one of lower symmetry may lie below this one. In our tests in HSE06 one did in four of eight such metals, by 0.04 to 0.21 eV per atom. Opposed spins can themselves lower the symmetry and reach such a state, so the difference between the two orders may be off by as much.", "HSEsol keeps HSE06's screening length, which HSE06's authors chose partly by its agreement with 13 solids' measured band gaps.", "Fe–Ga crystals of this composition are usually body-centred cubic, and only partly ordered. This is their fully ordered form, in Fm-3m, with the same cubic axes."]}, "notes": ["In a magnetic alloy or element, HSEsol has several states of the d orbitals, and one of lower symmetry may lie below this one. In our tests in HSE06 one did in four of eight such metals, by 0.04 to 0.21 eV per atom. Opposed spins can themselves lower the symmetry and reach such a state, so the difference between the two orders may be off by as much.", "HSEsol began from r²SCAN's result, and ran on a coarser k-mesh. Its energy is corrected to the usual mesh by the change that r²SCAN shows between the two, which in a metal leaves it uncertain by 5 to 20 meV per atom."], "structure": {"cell": {"a": 5.835}, "sites": [["Fe", "4a", 0, 0, 0], ["Fe", "8c", 0.25, 0.25, 0.25], ["Ga", "4b", 0.5, 0.5, 0.5]], "relaxed_in": "HSEsol", "starting_structure": "a calculated one from the Materials Project", "before_relaxation": {"space_group": "Fm-3m", "cell": {"a": 5.783}, "sites": [["Fe", "4a", 0, 0, 0], ["Fe", "8c", 0.25, 0.25, 0.25], ["Ga", "4b", 0.5, 0.5, 0.5]]}}, "values": {"volume_Å3_per_atom": 12.42, "density_g_per_cm3": 7.93, "formation_energy_eV_per_atom": -0.072, "band_gap_eV": 0.0, "magnetic_order": "ferromagnetic", "net_spin_moment_μB_per_formula_unit": 8.75, "largest_atomic_spin_moment_μB": 3.16}, "notes_on_the_results": {"notes": ["Relaxed Fe₃Ga: space group Fm-3m, 4 atoms in the primitive cell, 12.42 Å³ per atom, 7.93 g/cm³", "Neighbours: Fe1 has 8 Fe at 2.53 Å and 6 Ga at 2.92 Å. Fe2 has 4 Ga at 2.53 Å and 10 Fe (4 at 2.53 and 6 at 2.92 Å). Ga has 14 Fe (8 at 2.53 and 6 at 2.92 Å).", "Formation energy: −0.072 eV per atom, from ferromagnetic bcc Fe (space group Im-3m) and α-Ga (space group Cmce).", "Magnetism: ferromagnetic, with a net moment of 8.75 μB per formula unit (μ₀M = 2.054 T). The moments within atomic spheres, whose radii are about 0.4 of each atom's shortest bond and so grow with it, are Fe1 2.91, Fe2 3.16, Ga −0.09 μB. r²SCAN searched the magnetic orders from nine collinear starts, and its best with opposed spins was then relaxed in HSEsol too. In HSEsol that lies 63 meV per Fe above parallel spins, give or take 27 on these k-meshes. In r²SCAN itself, the best order with opposed spins lies 113 meV per Fe above parallel spins.", "r²SCAN had relaxed the crystal to 12.16 Å³ per atom.", "Band gap (HSEsol): none, so it is a metal."]}, "run_times": {"this_calculation": ["r²SCAN single point, 15 runs: from 5 s (4 atoms, 9×9×9 k-mesh, light settings) to 29 s (8 atoms, 864 k-points, spin-polarised) on 4 vCPUs (Intel Xeon), summing to 3.1 min.", "r²SCAN single point, 2 runs (16 atoms, spin-polarised): 11 s (216 k-points, light settings) and 13 s (480 k-points) on 16 vCPUs.", "r²SCAN relaxation (4 atoms, 9×9×9 k-mesh, spin-polarised, 6 steps): 13 s on 4 vCPUs (Intel Xeon).", "r²SCAN relaxation, 5 runs (spin-polarised): from 11 s (4 atoms, 16×16×16 k-mesh, 4 steps) to 44 s (16 atoms, 210 k-points, 11 steps) on 16 vCPUs, summing to 1.7 min.", "HSEsol single point, 4 runs (spin-polarised): from 47 s (4 atoms, 8×8×8 k-mesh) to 5.2 min (8 atoms, 256 k-points) on 16 vCPUs, summing to 9.9 min.", "HSEsol relaxation, 2 runs (spin-polarised): 3.0 min (4 atoms, 8×8×8 k-mesh, 4 steps) and 11 min (8 atoms, 256 k-points, 5 steps) on 16 vCPUs.", "Together these used 7.1 vCPU-hours."]}}